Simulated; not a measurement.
{"formula": "AgInMo2O8", "space_group": "P-3m1", "property": "surface energy and band edges", "of": {"face": "(1 0 -1 2)", "termination": "O (out of MoO4), with MoO3 (out of MoO4) at 1.43 Å and AgIn at 2.11 Å beneath it as cut"}, "method": {"name": "r²SCAN on a slab, with HSE06 for the band edges that are marked so", "program": "dft", "known_error": "In our tests on ten faces, ionisation energies were on average 0.4 eV off in HSE06 and 0.8 in r²SCAN, and up to 1.1 and 1.7 too low (MgO), and seven faces' affinities 0.3 and 0.4 eV off on average, and up to 0.9 and 1.2; the surface energy is untested."}, "notes": ["The band edges are the crystal's own, and leave out the face's states in the gap.", "The cut isn't flat, but goes round some atoms.", "The cut breaks 5.7 Ag–O (2.55 Å) and 2.9 In–O (2.13 Å) bonds per nm², for the two new faces together.", "The slab is bare and stoichiometric. A learned potential (PET-OMat) chose its cut and starting positions, from which r²SCAN relaxed it, with its middle held. A reconstruction may have been missed.", "The remaining notes are on the crystal's structure and ground state.", "r²SCAN puts Cu's and Ag's filled d levels too high, so such a compound's gap is typically 0.8 to 1.5 eV too narrow, and can close."], "caution": "Some of these results are doubtful; see the notes after them.", "values": {"surface_energy_J_per_m2": null, "ionisation_energy_eV": 7.46, "electron_affinity_eV": 4.03, "ionisation_energy_hse06_eV": 8.4, "electron_affinity_hse06_eV": 3.7, "gap_at_face_eV": 3.11, "filled_surface_states_above_valence_top_eV": 0.33, "tensile_surface_stress_averaged_over_directions_N_per_m": 0.7, "outer_atoms_move_out_from_slab_middle_A": {"O": 0.09}}, "structure": {"cell": {"a": 5.83, "c": 6.509}, "sites": [["Ag", "1a", 0, 0, 0], ["In", "1b", 0, 0, 0.5], ["Mo", "2d", "1/3", "2/3", 0.21], ["O", "2d", "1/3", "2/3", 0.9472], ["O", "6i", 0.1653, 0.8347, 0.2959]], "relaxed_in": "r²SCAN", "starting_structure": "a calculated one from the Alexandria database", "slab": {"atoms": 72, "thickness_A": 16.4, "surface_cell": {"a": 5.83, "b": 12.01, "gamma": 90.0}}}, "ground_state": {"method": "r²SCAN", "program": "dft", "energy_above_hull_meV_per_atom": 27, "magnetic_order": "none"}, "notes_on_the_results": {"notes": ["Relaxed in a learned potential, the crystal would itself distort in this face's cell. That may have lowered the surface energy by up to 0.04 J/m², so it isn't given as a value. The slab's free planes may have distorted too, so its other values are less sure.", "The remaining notes are on the crystal's structure and ground state.", "Another structure of this formula, one from the Materials Project in space group C2, lies 7 meV per atom below the crystal."]}, "run_times": {"this_property": ["The learned potential PET-OMat, first guess at the structure, which DFT may not use (12 atoms): 10 s on 4 vCPUs (AMD EPYC).", "The learned potential PET-OMat, screening and relaxations of candidate slabs, 4 runs (at most 128 atoms): from 83 s (1 face) to 12 min (12 faces) on 16 vCPUs, summing to 20 min.", "r²SCAN relaxation in a fixed cell, 4 runs (cell with vacuum): from 30 s (72 atoms, 4 k-points, 7 steps) to 99 s (120 atoms, 4 k-points, 7 steps) on 16 vCPUs, summing to 4.0 min.", "r²SCAN single point, 10 runs: from 14 s (12 atoms, 10×10×10 k-mesh) to 14 min (108 atoms, 40 k-points, cell with vacuum) on 16 vCPUs, summing to 25 min.", "r²SCAN single point, 6 runs: from 8 s (12 atoms, 4×4×4 k-mesh) to 78 s (36 atoms, 16 k-points, cell with vacuum) on 4 vCPUs (Intel Xeon), summing to 3.5 min.", "r²SCAN single point with band energies, 2 runs (cell with vacuum): 2.8 min (72 atoms, 8 k-points, bands at 18 k-points) and 3.3 min (120 atoms, 6 k-points, bands at 17 k-points) on 16 vCPUs (Intel Xeon).", "r²SCAN single point with band energies, 2 runs (12 atoms, bands at 1 k-point): 7 s (36 k-points) and 8 s (48 k-points) on 4 vCPUs (Intel Xeon).", "HSE06 single point with band energies (12 atoms, 36 k-points, bands at 1 k-point): 15 s on 16 vCPUs (Intel Xeon).", "HSE06 single point, 2 runs (cell with vacuum): 59 s (48 atoms, 3 k-points) and 4.8 min (72 atoms, 4 k-points) on 16 vCPUs (Intel Xeon).", "Together these used 17 vCPU-hours.", "These runs were for 4 cuts of its faces together."]}}